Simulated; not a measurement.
{"formula": "VSbS3", "space_group": "Pnma", "property": "Mössbauer parameters", "of": {"nucleus": "121Sb"}, "method": {"name": "r²SCAN+rVV10", "program": "dft", "known_error": "In our tests its isomer shifts missed 16 measured ones by 0.5 mm/s on average, and its quadrupole couplings missed 83 measured ones of various elements, three of them Sb's, by 10% in the median."}, "notes": ["The parameters are for atoms at rest. Velocities are for the γ ray of 37.13 keV. The coupling is eQVzz, for the ground level's tabulated quadrupole moment Q of −543 mb (Stone, IAEA, INDC(NDS)-0833, 2021).", "The hyperfine field rests on the calculated magnetic order, leaves out its orbital and dipolar parts, and isn't given as a value. At Sb in Pd₂MnSb it was 15% too large (Phys. Rev. C 13, OSTI 7362589).", "The isomer shift is against InSb, from the density at the nucleus by a straight line that is fitted to the measured shifts of 16 sites. In our tests that line put InSb itself at +0.47 mm/s, and not at zero. How well it ranks similar crystals hasn't been tested.", "Spin–orbit coupling is left out, which can move the gradients at and beside Sb. In our tests it moved some heavy elements' by next to nothing, and Bi's in Bi₂Se₃ by over half.", "The gradients are those of the magnetic state, whose order, uneven filling of the orbitals or slight distortion can give a site a gradient or an asymmetry that the structure's symmetry forbids.", "The remaining notes are on the crystal's structure and ground state.", "Without a U, the gap in r²SCAN+rVV10 of a compound with moments on an open d shell can be several times too narrow.", "r²SCAN+rVV10 can choose the wrong magnetic order, or give one to a crystal that really has none."], "values": {"sites": {"Sb": {"isomer_shift_mm_per_s": -5.49, "quadrupole_coupling_mm_per_s": 10.51, "Vzz_1e21_V_per_m2": -24.0, "asymmetry": 0.26, "Vzz_axis": "at 40° to its shortest bond (to S)", "contact_hyperfine_field_T": null}}}, "structure": {"cell": {"a": 8.423, "b": 3.649, "c": 13.388}, "sites": [["V", "4c", 0.1339, 0.25, 0.0393], ["Sb", "4c", 0.0236, 0.25, 0.6518], ["S", "4c", 0.0134, 0.25, 0.8862], ["S", "4c", 0.175, 0.25, 0.4904], ["S", "4c", 0.285, 0.25, 0.2016]], "relaxed_in": "r²SCAN+rVV10", "starting_structure": "a calculated one from the Alexandria database"}, "ground_state": {"method": "r²SCAN+rVV10", "program": "dft", "energy_above_hull_meV_per_atom": 0, "magnetic_order": "ferromagnetic"}, "notes_on_the_results": {"notes": ["At Sb the calculation gives a contact hyperfine field of −9.0 T, counted as positive along the crystal's net spin moment.", "By Löwdin's projections, Sb's valence shell holds 1.84 s and 2.38 p electrons, of which the p orbital along the axis of Vzz holds 0.93 electrons, and the two across it 0.73 each on average. These counts move charge from anions to cations, so they compare only between sites with like neighbours, and to about 0.03 electron. In our tests such counts followed large changes of a gradient, but not always those of about 10%. In a few test crystals an s electron was worth about −19 mm/s of shift, and a p electron +1."]}, "run_times": {"this_property": ["r²SCAN+rVV10 single point with electric field gradients (20 atoms, 112 k-points, spin-polarised): 45 s on 16 vCPUs (AMD EPYC).", "r²SCAN+rVV10 single point (20 atoms, 112 k-points, spin-polarised): 51 s on 16 vCPUs (AMD EPYC).", "Together these used 26 vCPU-minutes."]}}